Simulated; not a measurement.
{"formula": "Sc3Hf3FeAs2", "space_group": "P-62m", "property": "magnetic moments under pressure", "method": {"name": "r²SCAN, from cells of slightly less and more volume with the shape and atoms relaxed, at 0 K", "program": "dft", "known_error": "In our tests of r²SCAN on three strongly magnetic metals, the net moment's fall with pressure was within 12% of the measured one in two of them, but three times too small in YFe₂, and in 29 crystals whose d ln m/d ln V was 1 or more, another meta-GGA found no magnetic order in half, and typically differed by a factor of two in the rest."}, "notes": ["The values leave out spin–orbit coupling.", "The remaining notes are on the crystal's structure and ground state.", "r²SCAN puts the magnetic metals Cr, Fe and Co too low in energy beside many of their compounds, so one that has been made can seem unstable, most of all where that element is among its competing phases.", "r²SCAN can give a metal moments that are too large, or that the real one lacks, and can choose the wrong order."], "values": {"log_moment_slope_with_log_volume": 1.03, "hydrostatic_bulk_modulus_GPa": 96.4}, "structure": {"cell": {"a": 7.332, "c": 3.805}, "sites": [["Sc", "3f", 0.4078, 0, 0], ["Hf", "3g", 0.7607, 0, 0.5], ["Fe", "1a", 0, 0, 0], ["As", "2d", "1/3", "2/3", 0.5]], "relaxed_in": "r²SCAN", "starting_structure": "a calculated one from the Open Quantum Materials Database"}, "ground_state": {"method": "r²SCAN", "program": "dft", "energy_above_hull_meV_per_atom": 79, "magnetic_order": "ferromagnetic"}, "notes_on_the_results": {"notes": ["With 2% less and more volume (steps of 0.02 in ln V), and the shape and atoms relaxed, in the same magnetic order, the pressure changes by +2.01 and −1.85 GPa, which is a bulk modulus of 96.4 GPa. Each 1% of volume changes a by 0.22% and c by 0.56%.", "The integral of the spin density's size, which is 0.43 μB per atom, changes by −2.41% when squeezed and by +1.72% when stretched, so d ln m/d ln V is 1.03. The net moment changes by −0.042 and 0.000 μB per formula unit."]}, "run_times": {"this_property": ["r²SCAN relaxation in a fixed cell, 7 runs (9 atoms, 637 k-points, spin-polarised): from 36 s (1 step) to 85 s (4 steps) on 16 vCPUs (Intel Xeon), summing to 6.6 min."]}}